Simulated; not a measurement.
{"formula": "ThTi2O6", "space_group": "C2/c", "property": "lattice thermal conductivity", "of": {"temperature_K": 600}, "method": {"name": "the phonons' Boltzmann equation with three-phonon, four-phonon and isotope scattering, and wave-like tunnelling between branches, on forces from r²SCAN", "program": "The DFT code, phono3py 4.13 and FourPhonon 1.3, with our own scripts for the force constants", "known_error": "In our test of r²SCAN near 300 K on 7 crystals with such strongly damped phonons, it was typically a factor of 1.4 from the measured value, and mostly too low."}, "notes": ["The conductivity is a mean over directions, for the perfect lattice as it is at 0 K, whether or not that survives to this temperature.", "The force constants were fitted to the forces in 78 randomly displaced supercells, with Born charges found by perturbation theory with r²SCAN.", "The strongest bonds set the cubic forces' share, which says little of a loosely held atom.", "The carriers' medians are weighted by the heat that each mode carries, and that of the free path needn't be the product of the other two. These medians follow whichever modes still carry the heat, so more scattering can raise them.", "Branches are counted from the lowest at each wavevector.", "The phonons' mesh has 450 wavevectors, and a listed mode's share of the heat is that of all its equivalent wavevectors together. The modes nearest Γ also stand for the longer waves that the mesh misses, so their shares, and those of the lowest frequencies, depend on the mesh.", "Tunnelling between branches is in the conductivity, and is left out of the shares of the heat and of the medians.", "Wavevectors q are in the reciprocal axes of the conventional cell.", "The vibrations are calculated without spin–orbit coupling, which can shift them with such heavy atoms.", "The remaining notes are on the crystal's structure and ground state.", "In a wide-gap oxide of Ti, V, Nb, Ta, Mo or W, the gap in r²SCAN is typically 0 to 15% below the measured edge of absorption, by our tests."], "caution": "Some of these results are doubtful; see the notes after them.", "structure": {"cell": {"a": 10.824, "b": 8.594, "c": 5.199, "beta": 115.1}, "sites": [["Th", "4e", 0, 0.1904, 0.25], ["Ti", "8f", 0.2308, 0.4182, 0.9409], ["O", "8f", 0.1369, 0.0413, 0.6524], ["O", "8f", 0.1406, 0.2577, 0.0317], ["O", "8f", 0.1395, 0.411, 0.5326]], "relaxed_in": "r²SCAN", "starting_structure": "a measured one from the Crystallography Open Database"}, "values": {"conductivity_W_per_m_K": 2.5, "conductivity_by_axis_W_per_m_K": {"a": 2.1, "b": 2.5, "c": 3.2}, "principal_conductivities_W_per_m_K": [1.8, 2.5, 3.2], "isotopically_pure_conductivity_W_per_m_K": 2.5, "conductivity_in_100_nm_grains_W_per_m_K": 2.2, "conductivity_by_axis_within_one_100_nm_grain_W_per_m_K": {"a": 1.8, "b": 2.2, "c": 2.8}, "frequency_below_which_heat_is_carried_in_100_nm_grains_cm-1": {"50%": 65, "90%": 336}, "percent_of_heat_by_the_lowest_three_branches_in_100_nm_grains": 64, "lattice_thermal_diffusivity_mm2_per_s": 0.79, "isochoric_heat_capacity_MJ_per_m3_K": 3.15, "heat_carriers": {"median_free_path_nm": 15, "median_speed_km_per_s": 2.8, "median_lifetime_ps": 4.9, "percent_of_heat_capacity_that_carries_half_the_heat": 0.52}, "frequency_below_which_heat_is_carried_cm-1": {"50%": 57, "90%": 291}, "percent_of_heat_by_frequency_cm-1": {"0 to 50": 38, "50 to 100": 35, "100 to 150": 5, "150 to 200": 5, "200 to 250": 5, "250 to 300": 3, "300 to 350": 2, "350 to 400": 2, "400 to 450": 1, "over 450": 5}, "percent_of_heat_by_branch": {"1": 24, "2": 29, "3": 17, "4": 2, "5": 1, "6": 3, "7 to 54": 24}, "modes_that_carry_the_most_heat": [{"branch": 3, "at": "q = (1/5, 0, 0)", "equivalent_wavevectors": 2, "frequency_cm-1": 39, "speed_km_per_s": 5.5, "lifetime_ps": 13, "percent_of_heat": 3.2}, {"branch": 3, "at": "q = (0, 0, 1/9)", "equivalent_wavevectors": 2, "frequency_cm-1": 52, "speed_km_per_s": 6.4, "lifetime_ps": 7.8, "percent_of_heat": 3.0}, {"branch": 1, "at": "q = (1/5, 1/5, 0)", "equivalent_wavevectors": 4, "frequency_cm-1": 32, "speed_km_per_s": 3.0, "lifetime_ps": 19, "percent_of_heat": 2.7}, {"branch": 2, "at": "q = (0, 1/5, 0)", "equivalent_wavevectors": 2, "frequency_cm-1": 29, "speed_km_per_s": 3.6, "lifetime_ps": 17, "percent_of_heat": 2.3}, {"branch": 2, "at": "q = (1/5, 1/5, 0)", "equivalent_wavevectors": 4, "frequency_cm-1": 36, "speed_km_per_s": 3.6, "lifetime_ps": 10, "percent_of_heat": 2.2}, {"branch": 3, "at": "q = (0, 1/5, 0)", "equivalent_wavevectors": 2, "frequency_cm-1": 49, "speed_km_per_s": 5.7, "lifetime_ps": 6.4, "percent_of_heat": 2.2}, {"branch": 3, "at": "q = (1/5, 0, −1/9)", "equivalent_wavevectors": 2, "frequency_cm-1": 57, "speed_km_per_s": 6.5, "lifetime_ps": 5.3, "percent_of_heat": 2.1}, {"branch": 2, "at": "q = (0, 0, 1/9)", "equivalent_wavevectors": 2, "frequency_cm-1": 30, "speed_km_per_s": 3.5, "lifetime_ps": 18, "percent_of_heat": 2.1}], "heat_capacity_weighted_anharmonic_linewidth_percent_of_frequency": 6.8, "cubic_forces_at_classical_thermal_displacements_percent_of_harmonic": 19, "four_phonon_percent_of_heat_carrying_phonons_scattering": 13, "tunnelling_percent_of_conductivity": 35}, "ground_state": {"method": "r²SCAN", "program": "dft", "energy_above_hull_meV_per_atom": 2, "magnetic_order": "none"}, "notes_on_the_results": {"notes": ["The direction of the lowest principal value lies 4° from the normal to b and c.", "The conductivity would be 10% higher without four-phonon scattering, and unchanged in the relaxation-time approximation.", "Our own correction for the longest sound waves, which phono3py's mesh samples poorly, gives 11% of the conductivity.", "The grains' walls are taken to scatter every phonon. The conductivity in grains includes 0.86 W/(m K) of tunnelling, which was calculated again with the walls' scattering added to the modes' widths. The values by axis within one grain include tunnelling.", "Tunnelling isn't calculated again for the mean values without four-phonon scattering and with one isotope of each element, but is held at 0.86 W/(m K).", "By the fitted force constants, the lowest optical mode at Γ is 76 cm⁻¹, moving the atoms mostly along b, with 87% of its kinetic energy on Th and 10% on Ti; and the lowest mode of the waves that double the cell, at q = (1/2, 1/2, 0), is 59 cm⁻¹, with 78% of its kinetic energy on Th and 13% on Ti. A mode can be low because its atoms are heavy, so these shares needn't show which atom is held most loosely.", "At 600 K its phonons are strongly damped. Heat then also shifts their frequencies, which is left out, and can change the value by a third or more.", "A separate calculation of its harmonic spectrum, by frozen waves, found no imaginary mode at its own wavevectors."]}, "run_times": {"this_property": ["Drawing of randomly displaced supercells: 3 s on 4 vCPUs (AMD EPYC).", "r²SCAN single point, 62 runs: from 9 s (54 atoms, 2×2×2 k-mesh) to 42 s (90 atoms, 2×2×2 k-mesh) on 16 vCPUs, summing to 17 min.", "r²SCAN single point, 20 runs: from 20 s (54 atoms, 6 k-points) to 35 s (72 atoms, 4 k-points) on 4 vCPUs (AMD EPYC), summing to 9.4 min.", "r²SCAN DFPT permittivity and Born charges with their ground state (18 atoms, 45 k-points, further k-points of its own for the field's response): 14 s on 16 vCPUs (AMD EPYC).", "phono3py and FourPhonon, phonon Boltzmann transport with three-phonon scattering and randomly sampled four-phonon processes, after a fit of force constants to given forces (18 atoms, 450 three-phonon q-points): 6.8 min on 16 vCPUs (Intel Xeon).", "Together these used 7.1 vCPU-hours."]}}